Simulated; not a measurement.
{"formula": "CdInPS", "space_group": "R3m", "property": "lattice thermal conductivity", "of": {"temperature_K": 300}, "method": {"name": "the phonons' Boltzmann equation with three-phonon, four-phonon and isotope scattering, and wave-like tunnelling between branches, on forces from r²SCAN+rVV10", "program": "The DFT code, phono3py 4.13 and FourPhonon 1.3, with our own scripts for the force constants", "known_error": "In our test of r²SCAN near 300 K on 44 crystals that are bonded in three dimensions, it lay typically 13% above single crystals' measured values and 50% above polycrystals', and one in ten was off by a factor of 2."}, "notes": ["The crystal is taken as perfectly ordered, and any mixing of its elements on one kind of site, as in a solid solution, would usually lower the conductivity, and greatly if their masses differ widely.", "The conductivity is a mean over directions, for the perfect lattice as it is at 0 K, whether or not that survives to this temperature.", "The force constants were fitted to the forces in 150 randomly displaced supercells, with Born charges found by perturbation theory with r²SCAN.", "The strongest bonds set the cubic forces' share, which says little of a loosely held atom.", "The carriers' medians are weighted by the heat that each mode carries, and that of the free path needn't be the product of the other two. These medians follow whichever modes still carry the heat, so more scattering can raise them.", "Branches are counted from the lowest at each wavevector.", "The phonons' mesh has 3,249 wavevectors, and a listed mode's share of the heat is that of all its equivalent wavevectors together. The modes nearest Γ also stand for the longer waves that the mesh misses, so their shares, and those of the lowest frequencies, depend on the mesh. The four-phonon rates are sampled at random, so the lifetime and share of a mode that is scattered mostly that way can be far off.", "The grains' walls are taken to scatter every phonon.", "Wavevectors q are in the reciprocal axes of the conventional cell.", "The remaining notes are on the crystal's structure and ground state.", "The gap in r²SCAN+rVV10 is typically 20 to 30% too narrow, by our tests."], "values": {"conductivity_W_per_m_K": 17, "conductivity_by_axis_W_per_m_K": {"a": 18, "b": 18, "c": 16}, "isotopically_pure_conductivity_W_per_m_K": 18, "conductivity_in_100_nm_grains_W_per_m_K": 7.1, "lattice_thermal_diffusivity_mm2_per_s": 11, "isochoric_heat_capacity_MJ_per_m3_K": 1.5, "heat_carriers": {"median_free_path_nm": 160, "median_speed_km_per_s": 2.1, "median_lifetime_ps": 76, "percent_of_heat_capacity_that_carries_half_the_heat": 1.5}, "frequency_below_which_heat_is_carried_cm-1": {"50%": 42, "90%": 87}, "percent_of_heat_by_frequency_cm-1": {"0 to 20": 13, "20 to 40": 35, "40 to 60": 24, "60 to 80": 16, "80 to 100": 6, "100 to 120": 2, "over 120": 5}, "percent_of_heat_by_branch": {"1": 23, "2": 29, "3": 20, "4": 10, "5": 14, "6": 3, "7 to 12": 1}, "modes_that_carry_the_most_heat": [{"branch": 2, "at": "q = (1/19, 0, 0)", "equivalent_wavevectors": 6, "frequency_cm-1": 11, "speed_km_per_s": 2.3, "lifetime_ps": 1200, "percent_of_heat": 4.9}, {"branch": 3, "at": "q = (1/19, 0, 0)", "equivalent_wavevectors": 6, "frequency_cm-1": 23, "speed_km_per_s": 4.7, "lifetime_ps": 260, "percent_of_heat": 4.2}, {"branch": 1, "at": "q = (1/19, 0, 0)", "equivalent_wavevectors": 6, "frequency_cm-1": 10, "speed_km_per_s": 2.3, "lifetime_ps": 620, "percent_of_heat": 2.5}, {"branch": 3, "at": "q = (0, 0, 1/3)", "equivalent_wavevectors": 2, "frequency_cm-1": 27, "speed_km_per_s": 4.9, "lifetime_ps": 240, "percent_of_heat": 1.9}, {"branch": 3, "at": "q = (1/19, 0, 1/3)", "equivalent_wavevectors": 6, "frequency_cm-1": 32, "speed_km_per_s": 4.3, "lifetime_ps": 130, "percent_of_heat": 1.8}, {"branch": 3, "at": "q = (0, 1/19, 1/3)", "equivalent_wavevectors": 6, "frequency_cm-1": 33, "speed_km_per_s": 4.4, "lifetime_ps": 120, "percent_of_heat": 1.7}, {"branch": 3, "at": "q = (1/19, 1/19, 1/3)", "equivalent_wavevectors": 12, "frequency_cm-1": 44, "speed_km_per_s": 3.9, "lifetime_ps": 89, "percent_of_heat": 1.6}, {"branch": 3, "at": "q = (1/19, 1/19, 0)", "equivalent_wavevectors": 6, "frequency_cm-1": 37, "speed_km_per_s": 3.9, "lifetime_ps": 160, "percent_of_heat": 1.4}], "heat_capacity_weighted_anharmonic_linewidth_percent_of_frequency": 0.63, "cubic_forces_at_classical_thermal_displacements_percent_of_harmonic": 20, "four_phonon_percent_of_heat_carrying_phonons_scattering": 27, "tunnelling_percent_of_conductivity": 0}, "structure": {"cell": {"a": 4.146, "c": 20.379}, "sites": [["Cd", "3a", 0, 0, 0], ["In", "3a", 0, 0, 0.4965], ["P", "3a", 0, 0, 0.1241], ["S", "3a", 0, 0, 0.6206]], "relaxed_in": "r²SCAN+rVV10", "starting_structure": "a calculated one, made by putting other elements into a structure from the Materials Project or the Crystallography Open Database and relaxing it with the learned potential PET-OMat"}, "ground_state": {"method": "r²SCAN+rVV10", "program": "dft", "energy_above_hull_meV_per_atom": 12, "magnetic_order": "none"}, "notes_on_the_results": {"notes": ["The conductivity would be 43% higher without four-phonon scattering, and 1% lower in the relaxation-time approximation.", "Our own correction for the longest sound waves, which phono3py's mesh samples poorly, gives 10% of the conductivity.", "A separate calculation of its harmonic spectrum, by frozen waves, found no imaginary mode at its own wavevectors."]}, "run_times": {"this_property": ["Drawing of randomly displaced supercells: 1 s on 4 vCPUs (AMD EPYC).", "r²SCAN+rVV10 single point, 62 runs: from 14 s (24 atoms, 18 k-points) to 35 s (32 atoms, 8 k-points) on 16 vCPUs, summing to 20 min.", "r²SCAN+rVV10 single point, 92 runs: from 17 s (16 atoms, 18 k-points) to 79 s (28 atoms, 8 k-points) on 4 vCPUs, summing to 56 min.", "r²SCAN DFPT permittivity and Born charges with their ground state (4 atoms, 256 k-points, 864-point k-mesh for the field's response in a reduced basis): 1.7 min on 4 vCPUs (AMD EPYC).", "phono3py and FourPhonon, phonon Boltzmann transport with three-phonon scattering and randomly sampled four-phonon processes, after a fit of force constants to given forces (4 atoms, 3,249 three-phonon q-points): 2.0 min on 16 vCPUs (AMD EPYC).", "Together these used 9.7 vCPU-hours."]}}